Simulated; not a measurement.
{"formula": "C20H22CuO4", "space_group": "P-1", "property": "relaxed structure and formation energy", "method": {"name": "r²SCAN+rVV10", "program": "dft", "known_error": "On molecular and organic crystals with hydrogen in our tests, none with a Hubbard U, it put 14 formation energies 0.1 eV per atom below their measured enthalpies, and made volumes 5% too small, on average. Its competing phases and elements may have used any of our builds. Put on one zero, their energies agreed within 0.13 meV per atom in nine of ten, but about one magnetic run in fifty ended in another state."}, "notes": ["The hull is built from a list of measured and predicted phases of these elements, in the same method. Most of those were relaxed by a learned potential and then loosely by DFT, which in a few left the potential's cell as it was.", "In our tests the cohesive energies of 22 transition metals missed by 0.4 eV per atom on average, and a compound carries its elements' errors in proportion.", "The formation energy leaves out zero-point energy, which matters with so much hydrogen.", "The cohesive energy is relative to free atoms, and not to free molecules.", "An organic compound can lie far above the hull and still keep, since its bonds change only over high barriers.", "The groups are judged by their atoms' distances, and leave out bonds to metals.", "A label such as H1 counts that element's sites, in the structure's order.", "The formation energy is relative to fcc Cu, H₂ molecules, graphite and O₂ molecules.", "Our list of phases has no other structure of this formula, so none was compared.", "r²SCAN binds monovalent Cu in oxides too weakly against divalent Cu and the metal, by about 0.1 eV for each Cu atom in our test against measurement. So it makes Cu₂O unstable against CuO and Cu, though the real one is stable.", "Without a U, the gap in r²SCAN+rVV10 of a compound with moments on an open d shell can be several times too narrow.", "r²SCAN+rVV10 can choose the wrong magnetic order, or give one to a crystal that really has none."], "caution": "Some of these results are doubtful; see the notes after them.", "values": {"formation_energy_eV_per_atom": -0.185, "energy_above_hull_meV_per_atom": 183, "cohesive_energy_eV_per_atom": 4.89, "band_gap_eV": 1.78, "gap_is_direct": true, "least_direct_gap_eV": 1.78, "density_g_per_cm3": 1.57, "volume_Å3_per_atom": 8.75, "magnetic_order": "ferromagnetic", "kind_of_order_is_decided_in_this_method": false, "net_moment_μB_per_formula_unit": 1.0, "covalent_groups_of_non_metals_per_formula_unit": {"C10H11O2": 2}, "dimensions_of_bonding": 0, "is_polar": false, "nearest_neighbours_Å": {"H–C": 1.08, "C–O": 1.29, "C–C": 1.39, "Cu–O": 1.91}, "neighbours": {"Cu": "4 O (2 at 1.91 and 2 at 1.92 Å) [CuO₄ square, angles 84 to 96°]", "H1, H2, H3, H4, H5, H6, H7, H8, H9, H10 and H11": "1 C at 1.08 to 1.09 Å", "C1 and C4": "3 H at 1.09 Å and 1 C at 1.52 to 1.54 Å", "C2": "1 H at 1.09 Å and 3 C (2 at 1.52 and 1 at 1.54 Å)", "C3, C6, C9 and C10": "1 H at 1.08 to 1.09 Å and 2 C at 1.39 to 1.40 Å (C–C–C 128 to 133°)", "C5": "3 C (1 at 1.39, 1 at 1.40 and 1 at 1.52 Å)", "C7 and C8": "1 O at 1.29 Å and 2 C at 1.40 to 1.46 Å", "O1 and O2": "1 C at 1.29 Å and 1 Cu at 1.91 to 1.92 Å (C–O–Cu 113°)"}, "lowest_mixture_of_other_formulas": [{"formula": "CH4", "space_group": "I-43m", "share_of_atoms": 0.372, "formation_energy_eV_per_atom": -0.258, "structure_is_from": "the Materials Project"}, {"formula": "C", "share_of_atoms": 0.351}, {"formula": "H2O", "space_group": "R-3", "share_of_atoms": 0.255, "formation_energy_eV_per_atom": -1.067, "structure_is_from": "the Materials Project"}, {"formula": "Cu", "share_of_atoms": 0.021}], "energy_above_that_mixture_meV_per_atom": 183}, "measured": ["Measured at 200 K: a = 6.337 Å, b = 8.492 Å, c = 8.722 Å, α = 77.04°, β = 76.36° and γ = 80.09° (Ho et al., Acta Crystallographica C, 2009; COD 2017331). The relaxed volume is 6.8% smaller. In the measured cell, the relaxed fractional coordinates put every atom but H within 0.15 Å of its measured place, and every H within 0.29 Å. A measured place of H is often rough, above all where it was found with X-rays, which hardly see H and put it too near the atom that it is bonded to.", "Measured: volume 9.81 Å³/atom (298 K, diffraction)."], "structure": {"cell": {"a": 6.224, "b": 8.106, "c": 8.701, "alpha": 78.1, "beta": 75.72, "gamma": 78.5}, "sites": [["Cu", "1a", 0, 0, 0], ["H", "2i", 0.0534, 0.6481, 0.3085], ["H", "2i", 0.1195, 0.3804, 0.4435], ["H", "2i", 0.1826, 0.1632, 0.5266], ["H", "2i", 0.1941, 0.2239, 0.3173], ["H", "2i", 0.1396, 0.8937, 0.5779], ["H", "2i", 0.1635, 0.6321, 0.7779], ["H", "2i", 0.2331, 0.6133, 0.0489], ["H", "2i", 0.2743, 0.5069, 0.6222], ["H", "2i", 0.4287, 0.6556, 0.6488], ["H", "2i", 0.4334, 0.3057, 0.1052], ["H", "2i", 0.4771, 0.922, 0.4303], ["C", "2i", 0.1035, 0.2506, 0.436], ["C", "2i", 0.1398, 0.7721, 0.5417], ["C", "2i", 0.2092, 0.6993, 0.2645], ["C", "2i", 0.2595, 0.6329, 0.6544], ["C", "2i", 0.2751, 0.7778, 0.3699], ["C", "2i", 0.3174, 0.6791, 0.1081], ["C", "2i", 0.3368, 0.1805, 0.9518], ["C", "2i", 0.3707, 0.1104, 0.8039], ["C", "2i", 0.4598, 0.8625, 0.334], ["C", "2i", 0.483, 0.2725, 0.9854], ["O", "2i", 0.1588, 0.1481, 0.0586], ["O", "2i", 0.224, 0.0179, 0.8038]], "relaxed_in": "r²SCAN+rVV10", "before_relaxation": {"source": "a measured one from the Crystallography Open Database", "space_group": "P-1", "cell": {"a": 6.337, "b": 8.492, "c": 8.722, "alpha": 77.04, "beta": 76.36, "gamma": 80.09}, "sites": [["Cu", "1a", 0, 0, 0], ["H", "2i", 0.0971, 0.6472, 0.3126], ["H", "2i", 0.1039, 0.3542, 0.4406], ["H", "2i", 0.1402, 0.1662, 0.5237], ["H", "2i", 0.1638, 0.2167, 0.3328], ["H", "2i", 0.1701, 0.8699, 0.5782], ["H", "2i", 0.1714, 0.6179, 0.7674], ["H", "2i", 0.2577, 0.6197, 0.0665], ["H", "2i", 0.2679, 0.5232, 0.6215], ["H", "2i", 0.4092, 0.6438, 0.659], ["H", "2i", 0.4382, 0.2982, 0.0829], ["H", "2i", 0.4867, 0.9096, 0.4191], ["C", "2i", 0.0839, 0.2434, 0.4364], ["C", "2i", 0.1586, 0.7671, 0.5446], ["C", "2i", 0.2286, 0.6954, 0.2706], ["C", "2i", 0.261, 0.6252, 0.6584], ["C", "2i", 0.2916, 0.774, 0.3742], ["C", "2i", 0.3307, 0.6778, 0.1152], ["C", "2i", 0.3338, 0.1773, 0.949], ["C", "2i", 0.3634, 0.1117, 0.8038], ["C", "2i", 0.4724, 0.8603, 0.3351], ["C", "2i", 0.478, 0.2686, 0.9802], ["O", "2i", 0.1606, 0.1414, 0.0569], ["O", "2i", 0.2176, 0.0204, 0.8051]]}}, "notes_on_the_results": {"notes": ["DFT reaches this structure both by itself and after a learned potential has taken the relaxation's first steps. No distortion of lower symmetry was looked for, except any that an order of spins or orbitals brings, so the crystal may be unstable against one.", "Another state ties with parallel spins, which are shown by convention.", "The lowest orders that were compared lie within 1 meV per magnetic atom of each other, so in this method the crystal would order only below about 10 K, if at all, unless other pairs of spins couple more strongly.", "Its volume ends 7% smaller than in the measured structure from which it began. The calculation leaves out thermal and zero-point expansion.", "The strongest bonds, judged by their lengths, form separate CuH₂₂C₂₀O₄ groups, and the shortest contact between those is H–H at 2.02 Å. Between atoms other than H it is Cu–C at 3.07 Å.", "The magnetic order is undecided, since the lowest states are too close to rank with confidence.", "The gap depends on the order: in r²SCAN+rVV10 and on the same k-points, another state, with opposed spins and no net moment, has a gap that is 0.05 eV wider.", "The band gap is direct, at the zone-boundary point k = (0, 0, 0.5). Both edges of the gap belong to the minority spin. The valence bands are as high at the zone-boundary point k = (0, 0.5, 0), to within 0.01 eV. Here k is in the reciprocal axes of the conventional cell."]}, "run_times": {"relaxation_and_ground_state": ["The learned potential PET-MAD, first guess at the structure, which DFT may not use (47 atoms): 42 s on 4 vCPUs (Intel Xeon).", "r²SCAN+rVV10 single point, 17 runs: from 4 s (94 atoms, 9 k-points, spin-polarised, light settings) to 32 s (47 atoms, 18 k-points, spin-polarised, light settings) on 16 vCPUs, summing to 3.5 min.", "r²SCAN+rVV10 relaxation, 6 runs (spin-polarised): from 24 s (47 atoms, 12 k-points, 8 steps) to 1.9 min (47 atoms, 24 k-points, 14 steps) on 16 vCPUs (Intel Xeon), summing to 5.2 min.", "r²SCAN+rVV10 single point with band energies, 2 runs (47 atoms, 96 k-points, spin-polarised): 65 s (bands at 52 k-points) and 69 s (bands at 105 k-points) on 16 vCPUs (Intel Xeon).", "Together these used 3.0 vCPU-hours."]}}